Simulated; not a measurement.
{"property": "capture of carriers at a defect's level", "host": "4H-SiC", "formula": "SiC", "space_group": "P6_3mc", "defect": "Zn on a site of Si", "symbol": "Zn_Si", "level": "(0/-1)", "lies_on": "the hexagonal site of Si", "series": ["Capture at the levels of Zn_Si in 4H-SiC", "Capture at the (0/-1) level of Zn_Si in 4H-SiC, alone and with a neighbouring defect", "Capture at the (0/-1) level of defects on a site of Si in 4H-SiC", "Capture at the (0/-1) level of Zn on a group-IV site, in several hosts"], "method": "Every value is calculated by DFT, and not measured, in our plane-wave PAW DFT code. Each is under its method's name: the screened hybrid HSE06; DD-r²SCAN, which is r²SCAN with a share of 1/ε∞ = 0.151 of unscreened exact exchange; the middle-range hybrid HISS; or plain r²SCAN, whose gap is too narrow. The cell has 160 sites, on r²SCAN's lattice, with a shifted 2×2×2 k-mesh and smooth cutoffs centred on 390 eV (HSE06, DD-r²SCAN, HISS and r²SCAN). Each charge's start came from a search of many sites, shapes and spins in r²SCAN and HSE06. HSE06 relaxed those starts. To find two states that a downhill path joins, one charge's structure is then given the other charge and relaxed. Each method relaxed both states at those spins, and followed each along the line through the minima, with closed shells kept unpolarised. Lower electronic states were searched for at both minima's structures, and not at the other points. The points take a looser SCF tolerance than the default, which moved a test's energy by under 0.2 meV. Where the carrier leaves its orbital on the defect, the difference of the two curves is extended as a straight line. Levels have Kumagai and Oba's correction (Phys. Rev. B 89, 195205), and count from that method's own band edges. The ions beyond the cell are added, as a second vibration that a point charge displaces, to the relaxation energies, Huang–Rhys factors, light, barriers and cross-sections. Cross-sections follow Alkauskas, Yan and Van de Walle (Phys. Rev. B 90, 075202), on each method's anharmonic curves. All take HSE06's electron–phonon coupling with the bands within 26 meV of the edge, uncorrected for the cell's charge, and a point charge's Sommerfeld factor at HSE06's harmonic mean mass. That analysis is by our own code. There is no spin–orbit coupling, dispersion term, vibrational entropy or narrowing of the gap by vibrations.", "lab_check": {"result": "This kind missed most of the marks that were set before it was compared with measurements. Only its levels passed. The figures are HSE06's, mostly for Si, Ge and GaN, and no gate oxide or silicon nitride was checked.", "levels": "Passed in HSE06 and DD-r²SCAN, and missed in the other two. 55 of 57 were found, and missed by 0.13 eV on average (10% of the gap), and by up to 0.67. DD-r²SCAN's missed by 0.13, HISS's by 0.18 and r²SCAN's by 0.28. Differences within a host missed by 0.14 eV, which is 90% of their mean size, though those over 0.2 eV had the right sign in 93% of pairs. The only three in oxides (Ga₂O₃ and ZnO) were all about 0.4 eV too shallow (34 to 71% of their depth). HSE06's gaps of GaN and AlN are 8% too narrow, and the other hybrids' 5 to 16% too wide. Oxides' gaps may be further off.", "relaxation_energies": "Missed. 20 were too large by 0.17 eV on average (53% of the measured mean), as an offset and not a factor, and the other hybrids' were larger still. In GaN about 0.07 eV of that comes from how the measured ones are defined. Changes within a host were good to 28%, and those over 0.1 eV had the right sign in 96% of pairs. Ten phonon energies were 37% too low, largely as they leave out the ions beyond the cell.", "light": "Missed. All 16 energies were too low, by 0.45 eV on average (17%; DD-r²SCAN's missed by 12% and HISS's by 11%) and by up to 1.3 in ZnO, though changes over 0.2 eV within a host all had the right sign. Ten widths in GaN were within 11% on average, but their order was unreliable.", "cross_sections": "Missed badly. 30 of 44 got a value. The 16 that release under three times their relaxation energy were off by a median factor of 10, and by up to 10⁵. The other 14 were off by a median factor of about 6,000, and by up to 10¹⁰ or more, nearly all too low, as were all 7 at attractive centres.", "barriers": "Missed. The cross-sections' own had a value for only 11, which missed by 0.02 eV on average, or as much as their size. Of the 16 classical barriers on the curves, 8 were under 0.1 eV, and the rest were 0.12 to 2.3 eV. So a high barrier or a small cross-section here doesn't show that the real capture is slow."}, "known_error": "A random sample, of 69 levels of 25 defects, was repeated in HSE06 in a cell about twice as large, at one k-point. In gaps over 2 eV the levels moved by 0.3% of the gap on average, the relaxation energies by 1.5% of their mean and the barriers by 5% of theirs. In narrower gaps those were 1.3%, 7% and 27%, the last mostly in a few cases. Cross-sections typically moved under twofold, but at worst by over 10⁵ (in Ge). By the later, fuller set of those repeats, about one in nine distances between the minima, and one in seven Huang–Rhys factors, moved by 10% or more. Searching 26 crossings in all coordinates changed their barriers by about 20% of their mean, and lowered 5 by over 0.1 eV. In a small cell, VASP's HSE06 repeated 172 sums of the two relaxation energies to 0.3% of their mean in the wider gaps, and to 0.5% in the narrower. In one more it ended in another electronic state, and was 55% higher. A barrier that rests on an extended curve is rough. Searching 47 defects again, with three times the random moves, found a state that was over 0.1 eV lower at 5 of their 154 stable charges (3%), all in oxides.", "definitions": "Q is the mass-weighted distance along the straight line from the higher charge's minimum (x = 0) to the lower's (x = 1). A charge's relaxation energy is its energy at the other's structure above its own minimum. Its phonon energy is from the cell's curvature along Q about that minimum, and its Huang–Rhys factor counts the phonons in its relaxation. A barrier on the curves is the least classical energy at which the two states meet, with the carrier at its band's edge. Tunnelling or a crossing off the line can make a real activation energy far lower, and a repulsive centre's field adds to it. Marcus's is (released − λ)²/4λ, for the mean relaxation energy λ, where the two are within twofold. A capture is inverted if it releases more than the final charge's relaxation energy. Light's energies are vertical ones, between the level and that band's edge. They're given where they lie in the gap and both charges keep the carrier on the defect, and don't show that it glows. A width is at half height, for a Gaussian. It takes one vibration along the line for all those in the cell, and so is narrower than they would give wherever soft and stiff ones both take part. A cross-section is for direct capture by many phonons alone, into one final structure, and is the coefficient over √(3kT/m), with the density-of-states mass. It leaves out capture through excited or hydrogen-like states, other vibrations, Auger capture and light, so a real one can be far larger. The carrier is taken to be in its band, though many oxides trap holes by themselves. A host's atom between the sites, with an empty site beside it, has sometimes just swung aside by about 1 Å, with its bonds whole. A small v is a vacancy.", "notes_with_values_in_HSE06_unless_they_name_another_method": ["Some of these results are doubtful; see the notes after them."], "band_gap_eV": {"HSE06": 3.14, "DD-r²SCAN": 3.5, "HISS": 3.68, "r²SCAN": 2.61}, "level_above_valence_band_eV": {"HSE06": 0.72, "DD-r²SCAN": 0.87, "HISS": 0.92, "r²SCAN": 0.48}, "distance_between_the_minima_u½Å": {"HSE06": 0.93, "DD-r²SCAN": 0.97, "HISS": 1.13, "r²SCAN": 0.75}, "longest_move_of_an_atom_Å": {"HSE06": 0.08, "DD-r²SCAN": 0.09, "HISS": 0.11, "r²SCAN": 0.06}, "part_of_each_relaxation_energy_from_ions_beyond_the_cell_eV": 0.09, "states": [{"charge": 0, "net_spin_μB": 2, "structure_in_HSE06": "One Zn lies on a 4-fold site of Si, with 4 C at 1.98 to 2.14 Å.", "relaxation_energy_eV": {"HSE06": 0.3, "DD-r²SCAN": 0.31, "HISS": 0.39, "r²SCAN": 0.19}, "phonon_energy_meV": {"HSE06": 45, "DD-r²SCAN": 45, "HISS": 44, "r²SCAN": 44}, "Huang_Rhys_factor": {"HSE06": 5.4, "DD-r²SCAN": 5.8, "HISS": 7.6, "r²SCAN": 3.1}}, {"charge": -1, "net_spin_μB": 1, "structure_in_HSE06": "One Zn lies on a 4-fold site of Si, with 4 C at 2.00 to 2.20 Å.", "relaxation_energy_eV": {"HSE06": 0.29, "DD-r²SCAN": 0.32, "HISS": 0.45, "r²SCAN": 0.21}, "phonon_energy_meV": {"HSE06": 51, "DD-r²SCAN": 52, "HISS": 52, "r²SCAN": 51}, "Huang_Rhys_factor": {"HSE06": 4.7, "DD-r²SCAN": 5.3, "HISS": 7.7, "r²SCAN": 3.1}}], "electron_capture": {"reaction": "Zn_Si(0) + e⁻ → Zn_Si(-1)", "centre": "neutral", "energy_released_eV": {"HSE06": 2.42, "DD-r²SCAN": 2.64, "HISS": 2.76, "r²SCAN": 2.12}, "barrier_rests_on_an_extended_curve_in": "HSE06, DD-r²SCAN and HISS", "barrier_on_the_curves_eV": {"HSE06": "over 2.5", "DD-r²SCAN": "over 2.5", "HISS": "over 2.5", "r²SCAN": "not found, as the level stops moving"}, "Marcus's_barrier_eV": {"HSE06": "over 2.5", "DD-r²SCAN": "over 2.5", "HISS": "over 2.5", "r²SCAN": "over 2.5"}, "emitted_light_eV": {"HSE06": 2.13, "DD-r²SCAN": 2.31, "HISS": 2.31, "r²SCAN": 1.91}, "its_width_at_0_K_eV": {"HISS": 0.37, "r²SCAN": 0.26}, "absorbed_light_that_frees_the_carrier_eV": {"HSE06": 2.72, "DD-r²SCAN": 2.95, "HISS": 3.15, "r²SCAN": 2.31}, "doubts_on_the_cross_section": "In HSE06 the capture releases over three times its relaxation energy, where one vibration gives far too little, and other routes usually take over.", "direct_multiphonon_cross_section_at_300_K_cm²": {"HSE06": "under 1e-24", "DD-r²SCAN": "under 1e-24", "HISS": "under 1e-24"}, "in_HSE06": {"coupling_eV_per_u½Å": 0.0071, "coupling_taken_at": "Zn_Si(-1)", "Sommerfeld_factor_at_300_K": 1.0}}, "hole_capture": {"reaction": "Zn_Si(-1) + h⁺ → Zn_Si(0)", "centre": "attractive", "energy_released_eV": {"HSE06": 0.72, "DD-r²SCAN": 0.87, "HISS": 0.92, "r²SCAN": 0.48}, "barrier_rests_on_an_extended_curve_in": "HSE06, DD-r²SCAN, HISS and r²SCAN", "Marcus's_barrier_eV": {"HSE06": 0.15, "DD-r²SCAN": 0.23, "HISS": 0.15, "r²SCAN": 0.1}, "emitted_light_eV": {"HSE06": 0.42, "DD-r²SCAN": 0.55, "HISS": 0.53, "r²SCAN": 0.29}, "its_width_at_0_K_eV": {"HSE06": 0.32, "DD-r²SCAN": 0.33, "HISS": 0.35}, "absorbed_light_that_frees_the_carrier_eV": {"HSE06": 1.01, "DD-r²SCAN": 1.19, "HISS": 1.37, "r²SCAN": 0.69}, "doubts_on_the_cross_section": "An attractive centre often captures much faster through its hydrogen-like states.", "direct_multiphonon_cross_section_at_300_K_cm²": {"HSE06": 4.3e-15, "DD-r²SCAN": 1.1e-15, "HISS": 2.1e-15, "r²SCAN": 6e-15}, "its_range_among_the_hybrids_in_decades": 0.6, "in_HSE06": {"coupling_eV_per_u½Å": 0.097, "coupling_taken_at": "Zn_Si(-1)", "Sommerfeld_factor_at_300_K": 13.0, "coefficient_at_300_K_cm³_per_s": 3.9e-08, "cross_section_cm²": {"150 K": 6.1e-15, "450 K": 4.4e-15}, "its_activation_energy_near_300_K_eV": 0.0}}, "agreement_between_methods": {"the_level_lies": {"in the gap's lower half": "HSE06, DD-r²SCAN, HISS and r²SCAN"}, "the_lower_barrier_on_the_curves_is": {"the hole's": "HSE06, DD-r²SCAN and HISS"}, "the_electron's_capture_is": {"inverted": "HSE06, DD-r²SCAN, HISS and r²SCAN"}, "the_hole's_capture_is": {"inverted": "HSE06, DD-r²SCAN, HISS and r²SCAN"}, "range_of_λ_among_the_hybrids_as_percent_of_its_mean": 35}, "atoms_in_HSE06": {"orbital_that_takes_the_carrier": "By Löwdin's projections at x = 0.5 and one k-point, which can make like atoms differ, it has 36% on C3 (mostly p), 10% on C2 (mostly p), 10% on C1 (mostly p) and 6% on Zn1 (mostly p), and 8% on the half of the atoms that is furthest from the defect.", "bonds_and_near_distances_that_change_most_Å_from_0_to_-1": ["C3–Zn1 2.127 → 2.002", "C4–Zn1 2.141 → 2.196", "Si4–C3 1.860 → 1.822", "Si5–C3 1.859 → 1.823", "Si2–C2 1.853 → 1.822", "Si1–C1 1.852 → 1.823"], "columns": "atom | place at x = 0, in Å from the defect's middle | move to x = 1, in Å | moments at x = 0 and 1, in μB | Bader charges likewise", "nearest_atoms": ["Zn1 | 0.00 0.00 0.00 | 0.00 -0.07 -0.04 | 0.21 0.10 | 0.86 0.86", "C1 | 1.68 0.86 -0.61 | -0.01 0.03 0.01 | 0.10 0.04 | -2.57 -2.65", "C2 | -1.68 0.86 -0.61 | 0.01 0.03 0.01 | 0.12 0.04 | -2.56 -2.65", "C3 | -0.01 -2.03 -0.64 | 0.00 0.04 0.04 | 0.37 0.04 | -2.34 -2.65", "C4 | 0.00 -0.07 2.14 | 0.00 0.00 0.02 | 0.39 0.41 | -2.32 -2.33", "Si1 | 1.55 2.59 0.05 | 0.00 0.00 -0.01 | 0.02 0.00 | 2.86 2.87", "Si2 | -1.56 2.59 0.05 | 0.00 0.00 -0.01 | 0.02 0.00 | 2.86 2.87", "Si3 | 0.00 -1.85 -2.50 | 0.00 -0.01 0.06 | 0.03 0.01 | 2.87 2.86", "Si4 | 1.56 -2.75 0.06 | -0.04 -0.01 -0.02 | 0.04 0.00 | 2.86 2.87", "Si5 | -1.57 -2.75 0.06 | 0.04 -0.01 -0.02 | 0.03 0.00 | 2.86 2.87", "C5 | 1.54 -4.52 -0.58 | 0.01 -0.01 0.00 | 0.04 0.00 | -2.83 -2.87"]}, "curves_in_HSE06": {"columns": "x | Q in u½Å | the cell's energy in eV above its own minimum, of Zn_Si(0) | of Zn_Si(-1). Brackets mark a point that the curve leaves out, as one charge's electrons are changing their state there or before it, and a dash one that wasn't obtained.", "points": ["-3.61 | -3.37 | 2.585 | (2.972)", "-2.62 | -2.45 | 1.393 | (1.708)", "-1.70 | -1.59 | 0.595 | (0.868)", "-0.81 | -0.76 | 0.138 | (0.384)", "0.00 | 0.00 | 0.000 | (0.206)", "0.25 | 0.23 | 0.013 | 0.139", "0.50 | 0.47 | 0.053 | 0.065", "0.75 | 0.70 | 0.119 | 0.017", "1.00 | 0.93 | 0.211 | 0.000", "1.73 | 1.61 | (0.414) | 0.154", "2.42 | 2.25 | – | 0.620", "3.09 | 2.88 | – | 1.422", "3.77 | 3.51 | – | 2.628"]}, "host_crystal": {"primitive_cell_Å": ["3.0779 0.0000 0.0000", "-1.5390 2.6655 0.0000", "0.0000 0.0000 10.0772"], "supercell_matrix": [[0, 4, 0], [2, -1, -1], [-5, -2, 0]], "nearest_image_Å": 12.3, "means_over_directions_in_r²SCAN": {"optical_permittivity": 6.64, "static_permittivity": 10.0, "mean_longitudinal_optical_phonon_meV": 121}, "masses_of_one_band_and_valley_in_HSE06": {"electron": {"density_of_states": 0.35, "harmonic_mean": 0.34}, "hole": {"density_of_states": 1.6, "harmonic_mean": 0.68}}}, "notes_on_the_results": {"notes_with_values_in_HSE06_unless_they_name_another_method": ["This Zn_Si(0) lies 0.04 eV above the lowest that was found at that charge. The level between the two charges' lowest states is at 0.71 eV from the valence band's edge.", "In the search for starts Zn_Si(0) had another spin within 0.1 eV, so its spin is undecided.", "This Zn_Si(-1) lies 0.04 eV above the lowest that was found at that charge. The level between the two charges' lowest states is at 0.71 eV from the valence band's edge.", "In HSE06 and DD-r²SCAN the carrier changes its orbital on the defect between the minima. The curves keep to one orbital, so barriers beyond that change are less sure.", "In r²SCAN the level stops moving along the line before it reaches the conduction band. An excited state, which an extended curve may follow, or other motions could still take it there, so this doesn't show that electrons are captured slowly.", "In r²SCAN the carrier moves to other atoms on the way to the conduction band, and the curves follow it. Its first orbital might still reach the band."]}, "run_times": ["HSE06 relaxation and search for lower electronic states in our DFT code, 2 runs (160 atoms): 253 to 476 s each on 32 vCPUs (AMD EPYC).", "HSE06 relaxation and search for lower electronic states in our DFT code (160 atoms): 28 s on one H100.", "HSE06 in our DFT code: both charges' relaxations, the points of both curves, and the searches for lower electronic states (160 atoms): 214 s on one H100.", "HSE06 relaxation of the perfect supercell, and band edges in the primitive cell, in our DFT code (160 atoms): 12 s on one H200.", "HSE06 electron–phonon couplings with the band edges in our DFT code (160 atoms): 136 s on one H100.", "DD-r²SCAN in our DFT code: both charges' relaxations, the points of both curves, and the searches for lower electronic states (160 atoms): 242 s on one H100.", "DD-r²SCAN relaxation of the perfect supercell, and band edges in the primitive cell, in our DFT code (160 atoms): 15 s on one H100.", "HISS in our DFT code: both charges' relaxations, the points of both curves, and the searches for lower electronic states (160 atoms): 269 s on one H100.", "HISS relaxation of the perfect supercell, and band edges in the primitive cell, in our DFT code (160 atoms): 33 s on one H200.", "r²SCAN in our DFT code: both charges' relaxations, the points of both curves, and the searches for lower electronic states (160 atoms): 1,286 s on 32 vCPUs (Intel Xeon).", "r²SCAN relaxation of the perfect supercell, and band edges in the primitive cell, in our DFT code (160 atoms): 17 s on 32 vCPUs (AMD EPYC)."]}